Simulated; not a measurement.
{"formula": "VPd12", "space_group": "Im-3", "property": "magnetic ground state among collinear orders", "method": {"name": "r²SCAN", "program": "dft", "known_error": "On metals of V to Ni other than oxides and halides in our tests, it told rightly whether a magnet has a net moment or is an antiferromagnet in 82 of 96, made strong magnets' net moments 14% too large on average, and gave moments to 13 of 22 that have no magnetic order. Its competing phases and elements may have used any of our builds. Put on one zero, their energies agreed within 0.13 meV per atom in nine of ten, but about one magnetic run in fifty ended in another state."}, "values": {"magnetic_order": "none", "kind_of_order_is_decided_in_this_method": true, "net_moment_μB_per_formula_unit": 0.0}, "structure": {"cell": {"a": 7.338}, "sites": [["V", "2a", 0, 0, 0], ["Pd", "24g", 0, 0.1828, 0.3067]], "relaxed_in": "r²SCAN", "starting_structure": "a calculated one from the Alexandria database"}, "ground_state": {"method": "r²SCAN", "program": "dft", "energy_above_hull_meV_per_atom": 77}, "notes_on_the_results": {"notes": ["No lower state came from starting with parallel or opposed spins. The first, coarse run had moments, which died in the relaxation."]}}